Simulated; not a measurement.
{"formula": "Zn5TeSe4", "space_group": "I-4m2", "property": "point defect", "of": {"defect": "interstitial H"}, "method": {"name": "r²SCAN supercell at one k-point, searched from several starting structures in PBEsol, corrected for its size, and set against HSE06's band edges", "program": "VASP 6.6.1, with our DFT code for the band edges and the permittivity, and pydefect 0.10.1 for the correction", "known_error": "Hydrogen's levels were 0.07 eV from measured ones on average in eight semiconductors; formation energies were 0.5 eV off for Schottky and Frenkel pairs, nearly all in halides, and a like calculation of neutral oxygen vacancies was 0.8 eV off."}, "notes": ["Charges from +1 to −1 were calculated, in a supercell of 90 atoms whose images lie 12.2 Å apart. There, at one mean-value k-point, away from Γ, VASP relaxed 13 defect structures with PBEsol, and then, with r²SCAN, the best at each charge that the defect held. A relaxation stops, often at its first step in the second functional, once it is predicted to gain under 4 meV more in the first or 8 meV in the second, and that gain is counted. One that runs out of steps may have up to 50 meV left. The size correction (after Kumagai and Oba) uses a static permittivity of 9.7 to 9.8 by axis.", "H₂ is taken as no richer than at 1000 K and 1 bar, and all else is at 0 K.", "Only its likeliest places were calculated, so a lower one may have been missed. Only the nearest neighbours are listed, so longer bonds may be left out.", "The remaining notes are on the crystal's structure and ground state.", "The gap in r²SCAN is typically 20 to 30% too narrow, by our tests.", "With spin–orbit coupling a gap in r²SCAN is usually too narrow, so it needn't be nearer the real one than the gap without."], "structure": {"cell": {"a": 4.078, "c": 28.681}, "sites": [["Zn", "2a", 0, 0, 0], ["Zn", "4e", 0, 0, 0.1937], ["Zn", "4e", 0, 0, 0.4033], ["Te", "2c", 0, 0.5, 0.25], ["Se", "4f", 0, 0.5, 0.0483], ["Se", "4f", 0, 0.5, 0.6451]], "relaxed_in": "r²SCAN", "starting_structure": "a calculated one from the Materials Project"}, "values": {"host_band_gap_eV": 2.07, "stable_charges": [1, -1], "transition_levels": [{"charges": "+1/-1", "above_valence_band_eV": 1.25, "below_conduction_band_eV": 0.82}], "formation_energy_with_fermi_level_at_valence_band_top_eV": {"+1": 1.08, "-1": 3.58}, "formation_energy_with_fermi_level_in_mid_gap_eV": 2.12, "growth_for_these_energies": {"favours_the_defect": "most", "chemical_potentials_from_elements_at_0_K_eV": {"H": -0.71}, "in_equilibrium_with": ["H₂ gas at 1000 K and 1 bar"]}}, "ground_state": {"method": "r²SCAN", "program": "our DFT code", "energy_above_hull_meV_per_atom": 15, "magnetic_order": "none"}, "notes_on_the_results": {"notes": ["Aligned by the mean electrostatic potential, HSE06's valence-band top lies 0.29 eV below r²SCAN's, and its conduction-band bottom 0.21 eV above r²SCAN's, whose gap is 1.57 eV with the supercell's settings. These values leave out spin–orbit coupling, which narrows the ground state's gap by 0.21 eV. Unless it is said below, a deep level stays put while those edges move, so its depth changes by that edge's shift.", "The level (+1/−1) takes more than one electron at once (negative U), and there the charge 0 lies 0.38 eV higher with its electron self-trapped (and its self-interaction taken out).", "At a charge of +1, it has 1 Te at 1.71 Å and 1 Zn at 1.97 Å. At a charge of −1, it has 2 Zn at 1.74 Å.", "The following capture's numbers are only for information, and aren't settled, since one of its two states is never stable. At a charge of 0 the defect can capture a hole from the valence-band top, which frees 1.63 eV. The atoms then rearrange, by 6.2 amu^½ Å in mass-weighted distance, and give 1.20 eV to phonons, so the emission peaks at 0.43 eV. Of that relaxation, 0.06 eV is the correction for the cell's size, mostly for the ions' polarisation beyond it. The motion and its forces are only those within the cell. An atom moves by 1.5 Å or more, so that distance is too long if a like site lies nearer. By the forces that set off that motion, the phonons' mean energy is 62 meV, and so the Huang–Rhys factor is 19. That makes the band 0.64 eV wide at half its height in the cold, and 0.70 eV at 300 K. The two states' parabolas cross 0.04 eV up, which is the classical barrier to capture without light. Any error in HSE06's gap passes into these energies. This capture is at the level (+1/0), 1.63 eV above the valence-band top and 0.44 eV below the conduction-band bottom. That isn't among the levels above, since the state at a charge of 0 misses being stable by 0.38 eV where it comes nearest. In that state the electron traps itself. 37% of its orbital is on one Te, with 15% on one H, 12% on one Zn and 6% on one Se, up to 4.6 Å away. The Te's bond to H, of 1.71 Å, lengthens by 0.43 Å, and its 3 bonds to Zn, of 2.65 to 2.70 Å, shorten by 0.06 Å. The Te moves 0.47 Å relative to those neighbours.", "With the Fermi level at the valence-band top, the formation energy is 2.71 eV at a charge of 0. By these runs that charge is never stable."]}, "run_times": {"this_property": ["Our DFT code, r²SCAN single point (10 atoms, 49 k-points): 7 s on 4 vCPUs (Intel Xeon 6975P-C).", "Our DFT code, HSE06 single point (10 atoms, 49 k-points): 40 s on 16 vCPUs (Intel Xeon).", "Our DFT code, r²SCAN single point with band energies (10 atoms, 81 k-points, bands at 4 k-points): 9 s on 4 vCPUs (Intel Xeon 6975P-C).", "Our DFT code, r²SCAN DFPT Γ-point phonons, permittivity and Born charges with their ground state (10 atoms, 81 k-points, 392-point k-mesh for the density and further k-points of its own for the field's response): 68 s on 16 vCPUs (AMD EPYC).", "pydefect, finite-size charge corrections, 17 runs: 1 to 6 s each on 4 vCPUs, summing to 45 s.", "Its runs, timed or not, include those on the perfect crystal, and any on an element, but not those behind its hull of competing phases."]}}